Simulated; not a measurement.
{"formula": "Sr2CuUS5", "space_group": "Cmc2_1", "property": "electric field gradients and quadrupole couplings", "method": {"name": "r²SCAN", "program": "dft", "known_error": "In our tests on 74 crystals, none a known magnet or with a U, 83 quadrupole couplings lay typically 10% from the measured ones, but small ones can be far off, and in four salts with nearly degenerate d orbitals Fe's Mössbauer splittings were mostly 1.6 to 3 times too large."}, "notes": ["The gradients are for atoms at rest. Vzz is the tensor's principal value of largest size. A coupling is the size of eQVzz/h, for the isotope's tabulated quadrupole moment Q (Stone, IAEA, INDC(NDS)-0833, 2021). A site's number counts its element's sites in the structure's order.", "Spin–orbit coupling is left out, which can move the gradients at and beside U. In our tests it moved some heavy elements' by next to nothing, and Bi's in Bi₂Se₃ by over half.", "The gradients are those of the magnetic state, whose order, uneven filling of the orbitals or slight distortion can give a site a gradient or an asymmetry that the structure's symmetry forbids. Where it makes a site's atoms differ, the largest is given. An NQR line leaves out the hyperfine field of that order, which would split it.", "The remaining notes are on the crystal's structure and ground state.", "A partly filled 5f shell has several states in r²SCAN, and a calculation can end in one that is up to 0.1 eV per atom above the lowest, with another gap and another ranking of the magnetic orders.", "The ground state's moments on uranium are the spins alone, without the orbital moments that spin–orbit coupling brings. The real moments on uranium, and their order, may be quite different, or they may vanish.", "r²SCAN puts the filled 5f levels of uranium too high and the empty ones too low, so the real gap may be much wider than r²SCAN's.", "The ground state's band edges weren't searched for again with spin–orbit coupling, so its gap with that may be too wide. The ground state's two gaps alone don't show whether spin–orbit coupling has inverted the bands.", "r²SCAN can choose the wrong magnetic order, or give one to a crystal that really has none."], "caution": "Some of these results are doubtful; see the notes after them.", "structure": {"cell": {"a": 4.028, "b": 17.028, "c": 12.413}, "sites": [["Sr", "4a", 0, 0.1062, 0], ["Sr", "4a", 0, 0.1138, 0.3548], ["Cu", "4a", 0, 0.4332, 0.2596], ["U", "4a", 0, 0.1997, 0.6658], ["S", "4a", 0, 0.0511, 0.6651], ["S", "4a", 0, 0.2938, 0.0216], ["S", "4a", 0, 0.3013, 0.31], ["S", "4a", 0, 0.352, 0.6749], ["S", "4a", 0, 0.5006, 0.417]], "relaxed_in": "r²SCAN", "starting_structure": "a calculated one from the Alexandria database"}, "values": {"sites": {"Sr1": {"Vzz_1e21_V_per_m2": 6.44, "asymmetry": 0.44, "isotope": "87Sr", "quadrupole_coupling_size_MHz": 47.5, "highest_NQR_line_MHz": 7.79}, "Sr2": {"Vzz_1e21_V_per_m2": 5.79, "asymmetry": 0.05, "isotope": "87Sr", "quadrupole_coupling_size_MHz": 42.7, "highest_NQR_line_MHz": 7.11}, "Cu": {"Vzz_1e21_V_per_m2": -4.79, "asymmetry": 0.93, "Vzz_axis": "towards a neighbouring S", "isotope": "63Cu", "quadrupole_coupling_size_MHz": 25.5, "highest_NQR_line_MHz": 14.5}, "U": {"Vzz_1e21_V_per_m2": null}, "S1": {"Vzz_1e21_V_per_m2": -3.97, "asymmetry": 0.95, "isotope": "33S", "quadrupole_coupling_size_MHz": 6.66, "highest_NQR_line_MHz": 3.8}, "S2": {"Vzz_1e21_V_per_m2": -1.93, "asymmetry": 0.15, "isotope": "33S", "quadrupole_coupling_size_MHz": 3.23, "highest_NQR_line_MHz": 1.62}, "S3": {"Vzz_1e21_V_per_m2": 1.87, "asymmetry": 0.16, "isotope": "33S", "quadrupole_coupling_size_MHz": 3.15, "highest_NQR_line_MHz": 1.58}, "S4": {"Vzz_1e21_V_per_m2": 1.02, "asymmetry": 0.37, "isotope": "33S", "quadrupole_coupling_size_MHz": 1.71, "highest_NQR_line_MHz": 0.873}, "S5": {"Vzz_1e21_V_per_m2": 4.74, "asymmetry": 0.34, "isotope": "33S", "quadrupole_coupling_size_MHz": 7.95, "highest_NQR_line_MHz": 4.05}}}, "ground_state": {"method": "r²SCAN", "program": "dft", "energy_above_hull_meV_per_atom": 0, "magnetic_order": "antiferromagnetic"}, "notes_on_the_results": {"notes": ["In 10²¹ V/m², Vzz comes out as +26.6 (asymmetry 0.88) at U. That isn't given as a value, since the f shell may be partly filled, and this calculation can't be relied on for which of its orbitals are filled.", "By Löwdin's projections, Cu's d orbitals hold 9.70 electrons, and dxy + dx²−y² − (dxz + dyz)/2 − dz² is −0.02, with z along the axis of Vzz. These counts move charge from anions to cations, so they compare only between sites with like neighbours, and to about 0.03 electron. A positive imbalance makes Vzz more positive, but uneven p orbitals, which aren't counted, often outweigh it.", "Where the asymmetry is near 1, Vzz's sign and axis say little."]}, "run_times": {"this_property": ["r²SCAN single point with electric field gradients (36 atoms, 96 k-points, spin-polarised): 13 min on 16 vCPUs (Intel Xeon).", "r²SCAN single point (36 atoms, 96 k-points, spin-polarised): 10 min on 16 vCPUs (Intel Xeon).", "Together these used 6.0 vCPU-hours."]}}